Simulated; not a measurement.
{"formula": "CsSbO2", "space_group": "C2/c", "property": "spin–orbit splittings at the band edges", "method": {"name": "r²SCAN with spin–orbit coupling", "program": "dft", "known_error": "In our tests on 11 semiconductors with no atom heavier than tellurium, r²SCAN's split-off energies were typically 5% under the measured ones (in Carrier and Wei, arXiv:cond-mat/0403409), while its gaps are usually too narrow, and its spin splittings have had only one test against measurement (Sakano et al., arXiv:1205.3005)."}, "notes": ["The bands, and so the gap, were made self-consistent with spin–orbit coupling, with no atom moved.", "The crystal has an inversion, which with time reversal keeps every level twofold, so no band's spins are split.", "Coordinates of k are in the reciprocal axes of the conventional cell.", "The remaining notes are on the crystal's structure and ground state.", "The gap in r²SCAN is typically 20 to 30% too narrow, by our tests."], "structure": {"cell": {"a": 8.119, "b": 10.004, "c": 5.583, "beta": 121.77}, "sites": [["Cs", "4e", 0, 0.1478, 0.25], ["Sb", "4e", 0, 0.5797, 0.25], ["O", "8f", 0.1706, 0.4577, 0.2012]], "relaxed_in": "r²SCAN", "starting_structure": "a measured one from the Crystallography Open Database"}, "values": {"r²SCAN_gap_without_the_coupling_eV": 2.76, "r²SCAN_gap_with_the_coupling_eV": 2.76, "valence_top_at": "near k = (0, 0.5, 0)", "conduction_bottom_at": "near k = (0.75, 0, −0.03)", "valence_spin_splitting_meV": 0, "valence_spin_splitting_coefficient_α_eV_Å": 0, "conduction_spin_splitting_meV": 0, "conduction_spin_splitting_coefficient_α_eV_Å": 0}, "ground_state": {"method": "r²SCAN", "program": "dft", "energy_above_hull_meV_per_atom": 0, "magnetic_order": "none"}, "notes_on_the_results": {"notes": ["Without the coupling, neither edge is a threefold level that lies clear of the other bands, so no split-off energy is given."]}, "run_times": {"this_property": ["r²SCAN+SOC single point with band energies (8 atoms, 48 k-points, with a search for the band edges over many further k-points): 15 s on 16 vCPUs (Intel Xeon)."]}}